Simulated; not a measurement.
{"formula": "Ba2Au3GaSb4", "space_group": "P-4m2", "property": "electric field gradients and quadrupole couplings", "method": {"name": "r²SCAN+rVV10", "program": "dft", "known_error": "These runs use's own PAW data, which differ from the ground state's."}, "notes": ["The gradients are for atoms at rest. Vzz is the tensor's principal value of largest size. A coupling is the size of eQVzz/h, for the isotope's tabulated quadrupole moment Q (Stone, IAEA, INDC(NDS)-0833, 2021). A site's number counts its element's sites in the structure's order.", "Spin–orbit coupling is left out, which can move the gradients at and beside Au and Sb. In our tests it moved some heavy elements' by next to nothing, and Bi's in Bi₂Se₃ by over half."], "caution": "Some of these results are doubtful; see the notes after them.", "values": {"sites": {"Ba": {"Vzz_1e21_V_per_m2": -1.52, "asymmetry": 0.09, "isotope": "137Ba", "quadrupole_coupling_size_MHz": 8.69, "highest_NQR_line_MHz": 4.35}, "Au1": {"Vzz_1e21_V_per_m2": -1.37, "asymmetry": 0.0, "Vzz_axis": "along c", "isotope": "197Au", "quadrupole_coupling_size_MHz": 18.1, "highest_NQR_line_MHz": 9.04}, "Au2": {"Vzz_1e21_V_per_m2": -6.86, "asymmetry": 0.16, "Vzz_axis": "along c (towards a neighbouring Sb)", "isotope": "197Au", "quadrupole_coupling_size_MHz": 90.8, "highest_NQR_line_MHz": 45.6}, "Ga": {"Vzz_1e21_V_per_m2": -5.16, "asymmetry": 0.0, "isotope": "69Ga", "quadrupole_coupling_size_MHz": 21.3, "highest_NQR_line_MHz": 10.7}, "Sb1": {"Vzz_1e21_V_per_m2": -25.3, "asymmetry": 0.0, "isotope": "121Sb", "quadrupole_coupling_size_MHz": 333, "highest_NQR_line_MHz": 99.8}, "Sb2": {"Vzz_1e21_V_per_m2": -27.0, "asymmetry": 0.0, "isotope": "121Sb", "quadrupole_coupling_size_MHz": 354, "highest_NQR_line_MHz": 106}, "Sb3": {"Vzz_1e21_V_per_m2": 7.55, "asymmetry": 0.43, "isotope": "121Sb", "quadrupole_coupling_size_MHz": 99.1, "highest_NQR_line_MHz": 28.8}}}, "structure": {"cell": {"a": 4.964, "c": 10.823}, "sites": [["Ba", "2g", 0, 0.5, 0.2462], ["Au", "1a", 0, 0, 0], ["Au", "2g", 0, 0.5, 0.6245], ["Ga", "1b", 0.5, 0.5, 0], ["Sb", "1c", 0.5, 0.5, 0.5], ["Sb", "1d", 0, 0, 0.5], ["Sb", "2g", 0, 0.5, 0.8752]], "relaxed_in": "r²SCAN+rVV10", "starting_structure": "a calculated one from the Alexandria database"}, "ground_state": {"method": "r²SCAN+rVV10", "program": "dft", "energy_above_hull_meV_per_atom": 53, "magnetic_order": "none"}, "notes_on_the_results": {"notes": ["At Au1, a coarser mesh of k-points changes the gradient by 9%.", "By Löwdin's projections in the DFT code, Au1's d orbitals hold 9.70 electrons, and dxy + dx²−y² − (dxz + dyz)/2 − dz² is −0.02, with z along the axis of Vzz; Au2's d orbitals hold 9.65 electrons, and dxy + dx²−y² − (dxz + dyz)/2 − dz² is −0.01, with z along the axis of Vzz. These counts move charge from anions to cations, so they compare only between sites with like neighbours, and to about 0.03 electron. A positive imbalance makes Vzz more positive, but uneven p orbitals, which aren't counted, often outweigh it.", "The gradient at Au1 and Au2 is less sure than the known error says. Those of linear gold(I) were 11 to 38% too small, and those of square-planar gold(III) up to 1.9 mm/s off, most of all where the measured one is near zero.", "At Ba, Ga, Sb1, Sb2 and Sb3, a coarser mesh of k-points may change the gradient by up to a quarter, or by 0.04 × 10²¹ V/m² where it is small."]}, "run_times": {"this_property": ["r²SCAN+rVV10 single point with electric field gradients (10 atoms, 1,440 k-points): 3.5 min on 4 vCPUs (Intel Xeon).", "r²SCAN+rVV10 single point with electric field gradients on a coarser k-mesh as a check (10 atoms, 648 k-points): 41 s on 4 vCPUs (Intel Xeon).", "r²SCAN+rVV10 single point (10 atoms, 384 k-points): 40 s on 4 vCPUs (AMD EPYC).", "Together these used 20 vCPU-minutes."]}}